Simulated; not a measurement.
{"formula": "Ca2FeSbO6", "space_group": "I4/m", "property": "Bader charges", "method": {"name": "r²SCAN+U (U = 2.5 eV on Fe), with Bader's analysis of the density", "program": "our DFT code", "known_error": "In our tests on over 100 crystals, our DFT code's and VASP's mean charges of an element differed by 0.01 e in the median, and by about 0.3 e at most, in perchlorates, where our DFT code's match a calculation with all the electrons."}, "notes": ["A Bader charge is not an oxidation state: in a salt it's usually smaller, and in an alloy it also counts how the atoms share the space.", "Our own script averages the atoms' charges, and gives any maximum of the density on a bond between two like atoms of a non-metal or metalloid to those atoms.", "The values leave out spin–orbit coupling.", "The remaining notes are on the crystal's structure and ground state.", "In our tests on oxides, the gap in r²SCAN with a U missed measured ones by 0.5 eV on average, and was about as often too wide as too narrow.", "r²SCAN+U can choose the wrong magnetic order, or give one to a crystal that really has none."], "caution": "The crystal's structure or ground state is in some doubt; see the notes after the results.", "structure": {"cell": {"a": 5.449, "c": 7.911}, "sites": [["Ca", "4d", 0, 0.5, 0.25], ["Fe", "2a", 0, 0, 0], ["Sb", "2b", 0, 0, 0.5], ["O", "4e", 0, 0, 0.2513], ["O", "8h", 0.1877, 0.3172, 0]], "relaxed_in": "r²SCAN+U (U = 2.5 eV on Fe)", "starting_structure": "a calculated one from the Alexandria database"}, "values": {"mean_charges_e": {"Ca": 1.63, "Fe": 1.98, "Sb": 3.07, "O": -1.38}, "mean_basin_volumes_Å3": {"Ca": 11.9, "Fe": 7.2, "Sb": 8.5, "O": 13.0}}, "ground_state": {"method": "r²SCAN+U", "program": "our DFT code", "energy_above_hull_meV_per_atom": 38, "magnetic_order": "antiferromagnetic"}, "notes_on_the_results": {"notes": ["The remaining notes are on the crystal's structure and ground state.", "The crystal lies 38 meV per atom above another structure of this formula, one from the Materials Project in space group P2_1/c."]}, "run_times": {"this_property": ["Our DFT code, r²SCAN+U single point with Bader charges (20 atoms, 150 k-points, spin-polarised): 16 s on 16 vCPUs (AMD EPYC)."]}}